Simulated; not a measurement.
{"formula": "SrMgSn(PO4)2", "space_group": "P-1", "property": "large polarons", "method": {"name": "r²SCAN, by Fröhlich's model and Feynman's solution of it, from the band masses, the Born charges and the vibrations at Γ", "program": "dft", "known_error": "In our tests on six simple semiconductors and halides, the electrons' coupling lay within 20% of the value that follows from measurements in five (listed by Devreese, arXiv:cond-mat/0004497) and was half of it in CuCl (whose measured phonon we took from memory), and holes, edges of d or f bands and compounds of Pb, Bi or Po weren't tested."}, "notes": ["Spin–orbit coupling is left out. Where an edge is made of the levels of Sn, other than s levels, it can change that carrier's mass severalfold, and the other values change with the mass.", "Masses are in electron masses, at the polar phonons' energy from each band edge, and α is the Fröhlich coupling. The model leaves out short-range forces, which can trap a carrier whatever its α.", "Here k is in the reciprocal vectors of the cell that is given.", "The remaining notes are on the crystal's structure and ground state.", "The gap in r²SCAN is typically 20 to 30% too narrow, by our tests."], "caution": "The crystal's structure or ground state is in some doubt; see the notes after the results.", "structure": {"cell": {"a": 5.393, "b": 8.337, "c": 9.518, "alpha": 110.28, "beta": 106.14, "gamma": 92.78}, "sites": [["Sr", "2i", 0.1065, 0.2588, 0.5049], ["Mg", "2i", 0.3832, 0.6963, 0.8863], ["Sn", "2i", 0.0182, 0.8381, 0.1218], ["P", "2i", 0.1809, 0.5157, 0.2458], ["P", "2i", 0.4484, 0.9821, 0.7361], ["O", "2i", 0.0517, 0.6019, 0.8995], ["O", "2i", 0.1399, 0.7073, 0.2743], ["O", "2i", 0.1621, 0.4877, 0.3921], ["O", "2i", 0.2394, 0.0436, 0.6328], ["O", "2i", 0.312, 0.0631, 0.3198], ["O", "2i", 0.3126, 0.8277, 0.7532], ["O", "2i", 0.4417, 0.4887, 0.2128], ["O", "2i", 0.4144, 0.8671, 0.0988]], "relaxed_in": "r²SCAN", "starting_structure": "a calculated one from the Alexandria database"}, "values": {"electron_frohlich_coupling": 7.62, "electron_polaron_binding_meV": null, "electron_polaron_mass_m_e": null, "hole_frohlich_coupling": 10.6, "hole_polaron_binding_meV": null, "hole_polaron_mass_m_e": null, "mean_longitudinal_polar_phonon_meV": 47}, "ground_state": {"method": "r²SCAN", "program": "dft", "energy_above_hull_meV_per_atom": 46, "magnetic_order": "none"}, "notes_on_the_results": {"notes": ["ε∞ is 2.90 and ε₀ is 9.04, and 1/ε∞ − 1/ε₀, as a mean over directions, is 0.231. The longitudinal polar modes that screen most lie between 16 and 143 meV. One mean stands for them only roughly.", "Electrons, at the zone-boundary point k = (0.5, −0.5, 0): the conductivity mass is 2.2, and α uses ⟨√m⟩² = 3.1. Summed over the polar modes, α is 7.62, and with a mean phonon of 46 meV the length √(ħ/2mω) is 5.2 Å. The polaron is bound by 415 meV, and its mass is 110. With the band's anisotropy, the coupling adds to the polaron's mass, to first order, as α = 11.43 would in a round band. By direction and band, the masses run from about 0.77 to 18 or more, so one mass stands for them only roughly. The polaron's binding and mass count as no value, since so strongly coupled a carrier may well trap itself and hop, which a large polaron's model doesn't describe.", "Holes, at the zone-boundary point k = (0.5, −0.5, 0): the conductivity mass is 2.8, and α uses ⟨√m⟩² = 6.0. Summed over the polar modes, α is 10.61, and with a mean phonon of 46 meV the length √(ħ/2mω) is 3.7 Å. The polaron is bound by 678 meV, and its mass is 1500. With the band's anisotropy, the coupling adds to the polaron's mass, to first order, as α = 19.27 would in a round band. By direction and band, the masses run from about 0.92 to 70 or more, so one mass stands for them only roughly. The polaron's binding and mass count as no value, since so strongly coupled a carrier may well trap itself and hop, which a large polaron's model doesn't describe. Many carriers would lie further from the edge than the band was followed, so the conductivity mass and the polaron's mass are rough.", "Each band within 0.12 eV of an edge is calculated out to 0.4 Å⁻¹ from it, and interpolated smoothly between the calculated directions. The conductivity mass is from the carriers' mean squared speed in those bands, by Boltzmann's weights. Their kT is set to two fifths of the phonons' energy, so that a parabolic band's current would be carried at that energy.", "For the coupling and the range of masses, a band is taken as a parabola in each direction, which understates α and the polaron's mass where it flattens further out. Where it doesn't reach the phonons' energy, the parabola is fitted where it comes nearest to that, and is rough. In the coupling, a split-off band counts by its Boltzmann factor at 300 K, or is left out if it's over 0.04 eV away and flat in some direction. A polaron's mass is the conductivity mass times the factor that Feynman's whole solution gives for the ellipsoid that best fits its band.", "The remaining notes are on the crystal's structure and ground state.", "The crystal's relaxation moved far from the starting structure."]}, "run_times": {"this_property": ["r²SCAN DFPT Γ-point phonons, permittivity and Born charges with their ground state (26 atoms, 36 k-points, further k-points of its own for the field's response): 61 s on 16 vCPUs (AMD EPYC).", "r²SCAN single point with band energies (26 atoms, 36 k-points, bands at 189 k-points): 25 s on 16 vCPUs (Intel Xeon).", "r²SCAN single point with band energies (26 atoms, 36 k-points, bands at 190 k-points): 98 s on 4 vCPUs (Intel Xeon).", "Together these used 29 vCPU-minutes."]}}